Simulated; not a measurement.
{"formula": "Sc3HfIr4", "space_group": "I4/mmm", "property": "optical response and colour of a metal", "method": {"name": "r²SCAN", "program": "dft", "known_error": "In our tests on 21 metals, its reflectance near 633 nm missed the measured one by 4 percentage points in the median, but by 19 to 28 in copper, TiN and AuAl₂, and in an earlier test by 38 in VN."}, "notes": ["The spectrum is that of independent particles, without local fields or spin–orbit coupling. The free electrons' damping isn't calculated, but taken as 0.1 eV. The transitions between bands are smeared by 0.1 eV, and their lifetimes, which would smooth peaks and dips, are left out.", "A reflectance is a flat surface's at normal incidence, and the colour is that of its mirror reflection in daylight. They and ε are means over polarisations. The film is free-standing and has that mean ε, and the sunlight is AM1.5G. The sphere is far smaller than the wavelength, and a value for a range is a mean over photon energy. The dip is the lowest clear local minimum from 390 to 750 nm, and its place is only rough.", "The lowest plasmon is taken as the first energy at which ε₁ rises through zero with an ε₂ under 2, or under 5 if that zero is sharp. The strongest peak of energy loss can lie far higher. Over 8 eV ε₁ often grazes zero, so the plasmon can be many eV wide, and another zero could have counted. Its energy hasn't been tested against measurement."], "values": {"unscreened_plasma_energy_of_free_electrons_eV": 5.61, "least_unscreened_plasma_energy_over_polarisations_eV": 2.94, "polarisation_of_plasmon_and_onset": "across c", "lowest_plasmon_eV": 13.02, "interband_onset_eV": null, "reflectance_percent": {"450 nm": 33, "550 nm": 44, "633 nm": 56, "650 nm": 58}, "permittivity_at_633_nm": {"ε1": -5.1, "ε2": 13}, "dip_in_reflectance": {"wavelength_nm": 460, "reflectance_percent": 32}, "interband_ε2": {"0.5 eV": 54, "0.75 eV": 28, "1 eV": 22, "1.25 eV": 23, "1.5 eV": 22, "2 eV": 12, "3 eV": 8.4, "5 eV": 18}, "plasmonic_quality_−ε1/ε2_at_633_nm": 0.39, "colour_CIELAB": {"L*": 73, "a*": 7, "b*": 15, "C*": 17}, "sunlight_absorbed_by_an_opaque_piece_percent": 41, "daylight_through_a_10_nm_film_percent": 40, "width_of_hyperbolic_range_eV": 0.0, "absorption_of_a_small_sphere_in_water_um2_per_um3": {"400 to 700 nm": 19, "700 to 1350 nm": 5.7}, "mean_interband_ε2_from_800_to_2500_nm": 27}, "structure": {"cell": {"a": 4.624, "c": 12.605}, "sites": [["Sc", "2a", 0, 0, 0], ["Sc", "4e", 0, 0, 0.2483], ["Hf", "2b", 0, 0, 0.5], ["Ir", "8g", 0, 0.5, 0.1241]], "relaxed_in": "r²SCAN", "starting_structure": "a calculated one from the Alexandria database"}, "ground_state": {"method": "r²SCAN", "program": "dft", "energy_above_hull_meV_per_atom": 12, "magnetic_order": "none"}, "notes_on_the_results": {"notes": ["The free electrons' plasma energy is 5.61 eV (6.5 across c and 2.9 along c). The plasmon is given for light polarised across c, where the crystal conducts best. That polarisation's ε₁ first rises through zero at 2.35 eV, but with an ε₂ of 7.1 that is too damped to count as a plasmon. The lowest zero that is sharp, or has little loss, is the plasmon at 13.02 eV.", "Up to 8 eV, the mean ε₂ of the transitions between bands has a local peak of 21 at 4.6 eV. For light polarised across c, the ε₂ of the transitions between bands is already over 1 at 0.3 eV, the lowest energy that is looked at, so no onset is given. A clear window, in which it stays under 1 just above the plasmon, is looked for only where the plasmon lies under 5 eV.", "At 633 nm, depending on the polarisation, it reflects 54% across c and 59% along c, a contrast of 5 points.", "Between 0.5 and 5 eV, a small sphere of it in water absorbs with its most prominent peak at 2.28 eV, where its cross-section for each volume is 26 μm² per μm³ and ε is −0.94 + 7.4i. The sphere's plasmon needs ε₁ near −3.5 and a small ε₂.", "From 0.36 eV to 1.39 eV, ε₁ is negative for one polarisation and positive for another, and that is the widest of several such stretches. But to count as hyperbolic it has to be larger in size than ε₂ in both, and no such range is 0.05 eV wide. Within that stretch it comes nearest at 1.12 eV, where ε is −26 + 16i across c and 15 + 41i along c."]}, "run_times": {"this_property": ["r²SCAN single point with independent-particle optics (8 atoms, 512 k-points, 148 bands, k·p interpolation between the k-points): 2.0 min on 4 vCPUs (AMD EPYC)."]}}